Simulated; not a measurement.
{"material": "amorphous Al₆₄P₂₅B₁₁ oxide", "nominal_atomic_percent": {"Al": 23.27, "B": 4.0, "O": 63.64, "P": 9.09}, "how_its_cells_were_made": "The learned potential PET-MAD-S 1.6 cooled 6 melts of about 99 atoms (starting temperature 4000 to 4400 K) at 110 to 120 K/ps, with its pressure corrected to DFT's, to 45% of their starting temperature, and then to 300 K in a few ps. VASP, in r²SCAN+rVV10 without spin, then relaxed each glass's atoms and volume at 0 K. Springs kept the hot anions from pairing. So fast a quench leaves more disorder than a real glass has, and the composition may really crystallise or unmix.", "cells": 6, "density": {"method": "The volume that VASP's r²SCAN+rVV10 gave after the learned potential's quench.", "known_error": "It was 4% from the measured density (root mean square) in 45 oxide glasses and dense films.", "g_per_cm3": 2.8}, "thermal_conductivity": {"method": "Calculated by the harmonic theory of Allen and Feldman, in r²SCAN+rVV10 without spin, by our plane-wave PAW DFT code. That relaxed each cell's atoms again at its volume, to 0.003 eV/Å, and found its force constants by perturbation theory, at 500 eV and Γ. They were interpolated to 4×4×4 wavevectors, with the long-ranged forces of the Born charges. A mode's diffusivity sums its couplings to the others by the heat flux, and we gave that sum's delta function a Gaussian's standard deviation of 1.6 meV, which is four spacings of the lower half of the modes. The modes have Bose–Einstein statistics, and the structure is frozen at every temperature. Anharmonicity, the long free paths of sound waves, any electrons' heat and a film's interfaces are left out.", "known_error": "It usually reads low, and it failed its check on films. For about 55 bulk oxide glasses at room temperature, it gave a median 0.8 of the measured value, and 0.65 to 1.1 for eight in ten. About a quarter of those were measured as diffusivities, which we multiplied by our own heat capacities. For 19 oxide and nitride films the median was 0.8 too, but that range was 0.5 to 1.6, and it predicted the changes between one laboratory's films no better than assuming none. In–Zn and In–Ga–Zn oxides read 0.45 to 0.75, and no oxide of Hf or Zr could be checked. Other temperatures are nearly unchecked, and the cold values can be much lower still, as Si₃N₄'s was at 100 K.", "numerical_tests": "In tests on three to fourteen oxide cells each, other k-points, a higher cutoff or HSE06 moved the value at 300 K by under 2%. Twice the atoms moved Al₂O₃'s by 2%, and SiO₂'s by −1 ± 8%. VASP's force constants, with our own sum, agreed within 3% in two cells.", "cautions": ["Some of these results are doubtful; see the notes after them."], "at_300_k_w_per_m_k": 1.0, "its_standard_error_over_the_cells": 0.05, "by_cell_at_300_k_w_per_m_k": {"1": 0.96, "2": 0.879, "3": 1.08, "4": 0.926, "5": 0.975, "6": 1.18}, "thermal_diffusivity_at_300_k_mm2_per_s": 0.465, "by_temperature_w_per_m_k": {"100 K": 0.44, "150 K": 0.647, "200 K": 0.803, "250 K": 0.917, "300 K": 1.0, "400 K": 1.11, "500 K": 1.18, "600 K": 1.22}, "notes_on_the_results": {"cautions": ["In cell 5, some interpolated modes away from Γ are imaginary, and are left out.", "In cell 5, halving or doubling the Gaussian changes the value at 100 K by 13%."]}}, "minimum_thermal_conductivity": {"method": "Cahill and Pohl's formula, for comparison, with the speeds of sound from Voigt's averages of VASP's r²SCAN+rVV10 elastic constants. For those a learned potential proposed how the ions follow a strain.", "known_error": "For about 75 oxides and nitrides, the value at 300 K was a median 1.0 times the measured one, and 0.7 to 1.6 for eight in ten. Such cells' Young's moduli average about a fifth under the measured ones, so the speeds are probably a tenth low.", "longitudinal_and_transverse_speeds_km_per_s": [6.74, 3.76], "at_300_k_w_per_m_k": 1.3, "at_high_temperature_w_per_m_k": 1.5}, "thermodynamics": {"method": "Our harmonic sums over the same r²SCAN+rVV10 modes of our DFT code, at constant volume.", "known_error": "They weren't checked against measurements. They leave out anharmonicity, expansion, the glass transition and the configurational entropy.", "heat_capacity_j_per_g_k": {"100 K": 0.251, "150 K": 0.412, "200 K": 0.553, "250 K": 0.671, "300 K": 0.768, "400 K": 0.911, "500 K": 1.0, "600 K": 1.07}, "vibrational_entropy_at_300_k_j_per_k_and_mole_of_atoms": 13.5, "zero_point_energy_mev_per_atom": 101.0}, "vibrations": {"method": "Our sums over the same harmonic r²SCAN+rVV10 modes and Allen–Feldman diffusivities of our DFT code, with the cells pooled. A participation ratio is 1 where all atoms share a mode's energy equally.", "known_error": "They weren't checked against measurements. In four cells of various glasses, VASP's wavenumbers agreed within about 5 cm⁻¹ (root mean square). So small a cell describes the lowest band poorly, and overstates a localised mode's participation ratio.", "columns": ["per cent of the modes", "their mean diffusivity in mm²/s", "per cent of the conductivity at 300 K", "their mean participation ratio at Γ", "per cent of the infrared intensity at Γ, by the Born charges of every cell"], "by_wavenumber_per_cm": {"0 to 100": [4.3, 0.896, 13.4, 0.39, 0.2], "100 to 200": [11.7, 0.622, 24.7, 0.47, 1.1], "200 to 300": [12.4, 0.528, 20.6, 0.46, 2.3], "300 to 400": [12.1, 0.459, 15.8, 0.44, 5.2], "400 to 500": [11.5, 0.363, 10.2, 0.43, 10.0], "500 to 600": [9.8, 0.34, 6.9, 0.4, 9.6], "600 to 700": [9.6, 0.283, 4.5, 0.36, 10.5], "700 to 800": [7.6, 0.214, 2.2, 0.26, 11.5], "800 to 900": [3.8, 0.148, 0.6, 0.11, 6.3], "900 to 1000": [3.3, 0.084, 0.2, 0.09, 5.2], "1000 to 1100": [4.4, 0.088, 0.2, 0.09, 10.2], "1100 to 1200": [5.5, 0.16, 0.4, 0.12, 13.5], "1200 to 1300": [2.5, 0.224, 0.2, 0.09, 7.5], "1300 to 1400": [0.5, 0.076, 0.0, 0.04, 1.6], "1400 to 1500": [0.6, 0.083, 0.0, 0.03, 3.0], "1500 to 1600": [0.5, 0.065, 0.0, 0.02, 2.3]}}, "dielectric_response": {"method": "Perturbation theory in r²SCAN+rVV10 by our DFT code, on a shifted 2×2×2 mesh, with the ions' part from the harmonic modes at Γ. One soft mode can dominate that part in a cell, so these are medians over every cell.", "known_error": "These weren't themselves checked against measurements. In 356 oxide cells both constants were a median 2% above those of a method in VASP, whose static constant erred by about 25% against measured oxides. That one was 1.6 to 1.8 times too high for five of nine films with much La or Zr, and only 0.4 to 0.6 of the four highest measured constants, those of Nb₂O₅, SrTa₂O₆, LaLuO₃ and a bismuth borate.", "electronic_dielectric_constant": 2.51, "static_dielectric_constant": 6.2, "mean_born_charges_e": {"Al": 2.79, "B": 2.24, "O": -1.67, "P": 3.53}}, "run_times": ["r²SCAN+rVV10 relaxation, perturbation theory with a field and Allen–Feldman sums in our DFT code, 6 runs (99 atoms): 273 to 372 s each on 16 vCPUs (AMD EPYC)."]}